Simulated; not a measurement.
{"formula": "TlNiF6", "space_group": "P-1", "property": "effective masses", "method": {"name": "r²SCAN+U without spin–orbit coupling or phonons, as the bare bands' conductivity masses, averaged over each edge's carriers at 300 K", "program": "The DFT code and BoltzTraP2 26.3.1"}, "notes": ["A carrier's mass is the harmonic mean over directions.", "The distance to the next band is the least at one k-point, among the states within 0.1 eV of the edge.", "A density-of-states mass is that of one band with both spins which would hold as many carriers.", "The moments are held in their order, which a real crystal may have lost at 300 K. Another order, even of nearly the same energy, can halve or double a heavy mass.", "These masses can depend strongly on the U, and with the same U two codes differed by a quarter in one of our tests. Real carriers in such a crystal may hop as small polarons, which are left out.", "Coordinates of k are in the reciprocal axes of the conventional cell.", "The remaining notes are on the crystal's structure and ground state.", "In our tests on five chlorides and bromides, the gap in r²SCAN with a U was up to 1.5 eV too narrow. We have tested no fluoride, whose gap may be several eV too narrow.", "r²SCAN+U can choose the wrong magnetic order, or give one to a crystal that really has none."], "caution": "Some of these results are doubtful; see the notes after them.", "structure": {"cell": {"a": 4.926, "b": 5.017, "c": 5.409, "alpha": 65.55, "beta": 63.81, "gamma": 62.56}, "sites": [["Tl", "1a", 0, 0, 0], ["Ni", "1h", 0.5, 0.5, 0.5], ["F", "2i", 0.1258, 0.4307, 0.7305], ["F", "2i", 0.2676, 0.8918, 0.2592], ["F", "2i", 0.4424, 0.7192, 0.7244]], "relaxed_in": "r²SCAN+U (U = 2.4 eV on Ni)", "starting_structure": "a calculated one from the Alexandria database"}, "values": {"electron_mass_mₑ": 5.7, "electron_masses_by_direction_mₑ": {"at 4° from [10−1]": 3.5, "at 13° from [110]": 5.9, "at 24° from [1−11]": 15}, "electron_density_of_states_mass_mₑ": 5.7, "effective_density_of_conduction_states_at_300_K_per_cm3": 3.4e+20, "conduction_bottom_at": "near k = (0.23, 0.4, 0.69)", "distance_to_the_next_conduction_band_of_its_spin_eV": 2.62, "distance_to_the_conduction_bottom_of_the_other_spin_eV": 1.23, "hole_mass_mₑ": 2.0, "hole_masses_by_direction_mₑ": {"at 5° from [1−11]": 1.1, "at 22° from [1−1−1]": 3.0, "at 17° from [110]": 4.2}, "hole_density_of_states_mass_mₑ": 1.5, "effective_density_of_valence_states_at_300_K_per_cm3": 4.5e+19, "valence_top_at": "Γ", "distance_to_the_next_valence_band_of_its_spin_eV": 0.95, "distance_to_the_valence_top_of_the_other_spin_eV": 0.76}, "ground_state": {"method": "r²SCAN+U", "program": "dft", "energy_above_hull_meV_per_atom": 22, "magnetic_order": "ferromagnetic", "kind_of_order_is_decided_in_this_method": false}, "notes_on_the_results": {"notes": ["The gap of these bands, 1.12 eV, is well under HSE06's, 2.78, but HSE06 can overstate the gaps of such compounds, so either may be the nearer.", "The remaining notes are on the crystal's structure and ground state.", "The magnetic order is undecided, since the lowest states are too close to rank with confidence.", "The gap depends on the order: in r²SCAN+U and on the same k-points, another state, with opposed spins and no net moment, has a gap that is 0.21 eV wider."], "on_the_method": {"known_error": "We have no test on magnets or on bands as narrow as its electrons', whose masses depend strongly on the functional and the U, and whose real carriers often hop as small polarons."}}, "run_times": {"this_property": ["r²SCAN+U single point with band energies, 6 runs (8 atoms, 480 k-points, spin-polarised): from 20 s (bands at 290 k-points) to 28 s (bands at 320 k-points) on 16 vCPUs (Intel Xeon), summing to 2.2 min.", "BoltzTraP2, band interpolation and Boltzmann transport (8 atoms, 2 bands, 817 irreducible k-points): 21 s on 4 vCPUs (AMD EPYC).", "Together these used 37 vCPU-minutes."]}}